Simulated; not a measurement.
{"formula": "Fe3Co", "space_group": "Cmme", "property": "relaxed structure and formation energy", "method": {"name": "r²SCAN", "program": "dft", "known_error": "On magnetic metals in our tests, it missed measured formation enthalpies by 0.08 eV per atom and volumes by 2% on average. Its competing phases and elements may have used any of our builds. Put on one zero, their energies agreed within 0.13 meV per atom in nine of ten, but about one magnetic run in fifty ended in another state."}, "notes": ["A learned potential took the relaxation's first steps, and DFT finished it. No distortion of lower symmetry was looked for, except any that an order of spins or orbitals brings, so the crystal may be unstable against one.", "The hull is built from a list of measured and predicted phases of these elements, in the same method. Most of those were relaxed by a learned potential and then loosely by DFT, which in a few left the potential's cell as it was.", "In our tests the cohesive energies of 22 transition metals missed by 0.4 eV per atom on average, and a compound carries its elements' errors in proportion.", "The states at the Fermi level are averaged over about 0.1 eV.", "A label such as Fe1 counts that element's sites, in the structure's order.", "The formation energy is relative to ferromagnetic bcc Fe and ferromagnetic fcc Co (lower in r²SCAN than its usual form).", "r²SCAN puts the magnetic metals Cr, Fe and Co too low in energy beside many of their compounds, so one that has been made can seem unstable, most of all where that element is among its competing phases. In our tests, the formation energies of CoSb, Co₂P, Zr₂Co, HfCo₂, FeGe, FeSi and Cr₃Si lay about 0.1 to 0.2 eV per atom above measured ones, but those of Pt's alloys with Cr or Fe (CrPt₃, FePt, FePt₃ and Fe₃Pt) lay about as far below.", "r²SCAN can give a metal moments that are too large, or that the real one lacks, and can choose the wrong order."], "structure": {"cell": {"a": 2.847, "b": 4.037, "c": 16.075}, "sites": [["Fe", "4g", 0, 0.25, 0.0633], ["Fe", "4g", 0, 0.25, 0.3161], ["Fe", "4g", 0, 0.25, 0.8107], ["Co", "4g", 0, 0.25, 0.5615]], "relaxed_in": "r²SCAN", "before_relaxation": {"source": "a calculated one from the Alexandria database", "space_group": "Cmme", "cell": {"a": 2.837, "b": 4.012, "c": 16.018}, "sites": [["Fe", "4g", 0, 0.25, 0.0624], ["Fe", "4g", 0, 0.25, 0.3137], ["Fe", "4g", 0, 0.25, 0.8125], ["Co", "4g", 0, 0.25, 0.5622]]}}, "values": {"formation_energy_eV_per_atom": -0.042, "energy_above_hull_meV_per_atom": 88, "cohesive_energy_eV_per_atom": 4.72, "band_gap_eV": 0.0, "states_at_fermi_level_per_eV_per_atom": 0.6, "unenhanced_sommerfeld_coefficient_mJ_per_K2_per_mol_of_atoms": 1.42, "density_g_per_cm3": 8.14, "volume_Å3_per_atom": 11.55, "magnetic_order": "ferromagnetic", "kind_of_order_is_decided_in_this_method": true, "net_moment_μB_per_formula_unit": 9.9, "dimensions_of_bonding": 3, "is_polar": false, "nearest_neighbours_Å": {"Fe–Co": 2.43, "Fe–Fe": 2.47}, "neighbours": {"Fe1": "14 Fe (8 at 2.47 to 2.48 and 6 at 2.85 to 2.87 Å)", "Fe2": "4 Co (2 at 2.43 and 2 at 2.82 Å) and 10 Fe (6 at 2.47 to 2.49 and 4 at 2.85 to 2.87 Å)", "Fe3": "14 Fe (8 at 2.47 to 2.49 and 6 at 2.85 to 2.87 Å)", "Co": "4 Fe (2 at 2.43 and 2 at 2.82 Å) and 10 Co (6 at 2.44 to 2.47 and 4 at 2.83 to 2.85 Å)"}, "lowest_mixture_of_other_formulas": [{"formula": "Fe5Co2", "space_group": "R-3m", "share_of_atoms": 0.583, "formation_energy_eV_per_atom": -0.146, "structure_is_from": "Alexandria"}, {"formula": "Fe4Co", "space_group": "I4/mmm", "share_of_atoms": 0.417, "formation_energy_eV_per_atom": -0.109, "structure_is_from": "Alexandria"}], "energy_above_that_mixture_meV_per_atom": 88}, "measured": ["Measured on Fe3Co (phase not stated): saturation moment per atom 2.5 μB (approximate peak value of Fe-Co alloys near this composition)."], "notes_on_the_results": {"notes": ["Another structure of this formula, one from the Materials Project in space group P4/mmm, lies 83 meV per atom below the crystal. That structure has a formation energy of −0.125 eV per atom and 11.5 Å³ per atom, and is listed with 4 atoms in its primitive cell. On its own mesh of k-points, that structure's gap is zero in r²SCAN."]}, "run_times": {"relaxation_and_ground_state": ["The learned potential PET-OMat, first guess at the structure, which DFT may not use (8 atoms): 8 s on 4 vCPUs (Intel Xeon).", "r²SCAN single point, 18 runs (8 atoms): from 11 s (96 k-points, spin-polarised) to 33 s (512 k-points, spin-polarised, light settings) on 4 vCPUs (AMD EPYC), summing to 7.5 min.", "r²SCAN single point, 29 runs (spin-polarised): from 8 s (16 atoms, 256 k-points, light settings) to 39 s (16 atoms, 578 k-points) on 16 vCPUs (AMD EPYC), summing to 7.2 min.", "r²SCAN relaxation, 6 runs (spin-polarised): from 21 s (8 atoms, 512 k-points, 7 steps) to 83 s (16 atoms, 208 k-points, 8 steps) on 16 vCPUs (AMD EPYC), summing to 3.9 min.", "r²SCAN single point, 2 runs (16 atoms, 256 k-points, spin-polarised, light settings): 3.0 to 3.2 min each on 16 vCPUs (AMD EPYC).", "r²SCAN single point with band energies, 2 runs (8 atoms, 1,200 k-points, bands at 225 k-points, spin-polarised): 24 to 25 s each on 16 vCPUs (AMD EPYC).", "Together these used 5.3 vCPU-hours."]}}